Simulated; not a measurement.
{"formula": "Nb2NiP", "space_group": "P2_1/m", "property": "surface energy and work function", "of": {"face": "(1 0 0)", "termination": "NiP, with 2 Nb at 0.78 Å beneath it as cut"}, "method": {"name": "r²SCAN on a slab", "program": "dft", "known_error": "In our r²SCAN tests, work functions were 0.2 eV too low on average and up to 0.7 (37 faces of 16 crystals), and five elements' mean surface energies within 21% of measurement; compounds' are untested."}, "notes": ["The slab has no spin, so any moment that Ni would take up at the face is left out.", "The surface stress is rough: in our test on one face of a metal, it went from 0.8 to 1.9 N/m with the mesh and the thickness.", "The cut breaks 16.3 Nb–Nb (3.33 to 3.39 Å), 16.3 Nb–Ni (2.72 to 2.73 Å), 16.3 Nb–P (2.72 to 2.75 Å) and 16.3 Ni–P (2.19 Å) bonds per nm², for the two new faces together.", "The slab is bare and stoichiometric. A learned potential (PET-OMat) chose its cut and starting positions, from which r²SCAN relaxed it. A reconstruction may have been missed, and no other thickness was tried."], "structure": {"cell": {"a": 5.009, "b": 3.507, "c": 7.008, "beta": 110.08}, "sites": [["Nb", "2e", 0.1914, 0.25, 0.4255], ["Nb", "2e", 0.1985, 0.25, 0.9241], ["Ni", "2e", 0.6401, 0.25, 0.7829], ["P", "2e", 0.6396, 0.25, 0.2841]], "relaxed_in": "r²SCAN", "starting_structure": "a calculated one from the Alexandria database", "slab": {"atoms": 24, "thickness_A": 14.1, "surface_cell": {"a": 3.51, "b": 7.01, "gamma": 90.0}}}, "values": {"surface_energy_J_per_m2": 2.31, "work_function_eV": 4.43, "tensile_surface_stress_averaged_over_directions_N_per_m": 2.2, "outer_atoms_move_out_from_slab_middle_A": {"Ni": -0.16, "P": -0.08}}, "ground_state": {"method": "r²SCAN", "program": "dft", "energy_above_hull_meV_per_atom": 0, "magnetic_order": "none"}, "run_times": {"this_property": ["The learned potential PET-OMat, first guess at the structure, which DFT may not use (8 atoms): 16 s on 4 vCPUs (AMD EPYC).", "The learned potential PET-OMat, screening and relaxations of candidate slabs, 4 runs (at most 112 atoms): from 34 s (1 face) to 3.8 min (16 faces) on 16 vCPUs, summing to 5.7 min.", "r²SCAN relaxation in a fixed cell, 4 runs (cell with vacuum): from 19 s (16 atoms, 88 k-points, 5 steps) to 39 s (24 atoms, 66 k-points, 6 steps) on 16 vCPUs (AMD EPYC), summing to 1.9 min.", "r²SCAN single point, 5 runs: from 14 s (8 atoms, 1,792 k-points) to 32 s (24 atoms, 128 k-points, cell with vacuum) on 16 vCPUs (AMD EPYC), summing to 1.9 min.", "r²SCAN single point, 2 runs (8 atoms): 40 s (1,760 k-points) and 76 s (1,792 k-points) on 4 vCPUs (Intel Xeon).", "Together these used 2.7 vCPU-hours.", "These runs were for 4 cuts of its faces together."]}}